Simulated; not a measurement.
{"formula": "Cu3PSe2S2", "space_group": "Pmn2_1", "property": "point defect", "of": {"defect": "interstitial H"}, "method": {"name": "DD-RSH-CAM supercell at one k-point, with the atoms held where r²SCAN left them after a search in PBEsol, and corrected for its size", "program": "VASP 6.6.1, with our DFT code for the band gap and the permittivities, and pydefect 0.10.1 for the correction", "known_error": "Hydrogen's levels were 0.13 eV from measured ones on average in eight semiconductors."}, "notes": ["Charges from +1 to −1 were calculated, in a supercell of 64 atoms whose images lie 11.6 Å apart. There, at one mean-value k-point, away from Γ, VASP relaxed twelve defect structures with PBEsol, and then, with r²SCAN, the best at each charge that the defect held. A relaxation stops, often at its first step in the second functional, once it is predicted to gain under 4 meV more in the first or 8 meV in the second, and that gain is counted. One that runs out of steps may have up to 50 meV left. The size correction (after Kumagai and Oba) uses a static permittivity of 11.4 to 11.8 by axis.", "Only its likeliest places were calculated, so a lower one may have been missed. Only the nearest neighbours are listed, so longer bonds may be left out.", "The remaining notes are on the crystal's structure and ground state.", "r²SCAN puts Cu's and Ag's filled d levels too high, so such a compound's gap is typically 0.6 to 1.1 eV too narrow, and can close."], "structure": {"cell": {"a": 7.371, "b": 6.509, "c": 6.238}, "sites": [["Cu", "2a", 0, 0.1721, 0], ["Cu", "4b", 0.2476, 0.3406, 0.4621], ["P", "2a", 0, 0.8188, 0.492], ["Se", "2a", 0, 0.1435, 0.6127], ["Se", "2a", 0, 0.8241, 0.1311], ["S", "4b", 0.2348, 0.6623, 0.6016]], "relaxed_in": "r²SCAN", "starting_structure": "a calculated one from the Materials Project"}, "values": {"host_band_gap_eV": 1.77, "stable_charges": [1, -1], "transition_levels": [{"charges": "+1/-1", "above_valence_band_eV": 1.0, "below_conduction_band_eV": 0.76}]}, "ground_state": {"method": "r²SCAN", "program": "our DFT code", "energy_above_hull_meV_per_atom": 19, "magnetic_order": "none"}, "notes_on_the_results": {"notes": ["VASP then ran DD-RSH-CAM on three of the defect's structures and on the perfect cell, with the atoms held. Those are the states that were stable in r²SCAN or might become so, and the hybrid hasn't tested any other charge. The valence-band top is the perfect cell's highest level, moved by r²SCAN's step from its k-point to the true top, and the gap of 1.8 eV is DD-RSH-CAM's by our DFT code. DD-RSH-CAM's share of exact exchange falls from 100% at short range to 10% at long range, which is the inverse of the crystal's electronic permittivity, and is half way between at 0.4 Å. In our tests DD-RSH-CAM gives Cu₂O its measured gap, but makes those of CuCl, CuBr and CuI 0.5 to 0.8 eV too wide.", "As the Fermi level rises through the gap, the defect's charge goes from +1 to −1. (+1/−1) lies 1.00 eV above the valence-band top and 0.76 eV below the conduction-band bottom. It takes more than one electron at once (negative U), and there the charge 0 lies 0.40 eV higher.", "Counting from the valence-band top, the study from r²SCAN's energies, in HSE06's gap of 1.6 eV, has (+1/−1) at 0.71 eV. That puts (+1/−1) 0.86 eV below HSE06's conduction-band bottom.", "At a charge of +1, it has 1 S at 1.37 Å, and one Cu atom has moved 0.9 Å away from it. At a charge of −1, it has 1 P at 1.43 Å."]}, "run_times": {"this_property": ["Our DFT code, r²SCAN DFPT permittivity and Born charges with their ground state (16 atoms, 96 k-points, 504-point k-mesh for the density and further k-points of its own for the field's response): 3.9 min on 16 vCPUs (AMD EPYC).", "Our DFT code, RPA@r²SCAN dielectric matrix at one q-point with its ground state (16 atoms, 2 k-points, 1,248 empty bands, 150 eV screening cutoff): 22 s on 16 vCPUs (AMD EPYC).", "Our DFT code, DD-RSH-CAM single point (16 atoms, 54 k-points): 2.1 min on 16 vCPUs (Intel Xeon).", "Our DFT code, DD-RSH-CAM's screened stand-in single point with band energies (16 atoms, 54 k-points, bands at 3 k-points): 4.5 min on 16 vCPUs (Intel Xeon).", "Our DFT code, r²SCAN single point (16 atoms, 36 k-points): 16 s on 4 vCPUs (Intel Xeon Platinum 8488C).", "Our DFT code, HSE06 single point with band energies (16 atoms, 54 k-points, bands at 3 k-points): 4.8 min on 16 vCPUs (Intel Xeon).", "Our DFT code, r²SCAN single point with band energies (16 atoms, 64 k-points, bands at 4 k-points): 5 s on 16 vCPUs (AMD EPYC).", "Our DFT code, r²SCAN DFPT Γ-point phonons, permittivity and Born charges with their ground state (16 atoms, 96 k-points, 504-point k-mesh for the density and further k-points of its own for the field's response): 4.5 min on 16 vCPUs (AMD EPYC).", "pydefect, finite-size charge corrections, 14 runs: 2 to 4 s each on 4 vCPUs, summing to 35 s.", "Its runs, timed or not, include those on the perfect crystal, and the semilocal search for the defect's structures."]}}